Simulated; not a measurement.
{"formula": "Nb6MoSn", "space_group": "Pm-3", "property": "optical response and colour of a metal", "method": {"name": "r²SCAN", "program": "dft", "known_error": "In our tests on 21 metals, its reflectance near 633 nm missed the measured one by 4 percentage points in the median, but by 19 to 28 in copper, TiN and AuAl₂, and in an earlier test by 38 in VN."}, "notes": ["The spectrum is that of independent particles, without local fields or spin–orbit coupling. The free electrons' damping isn't calculated, but taken as 0.1 eV. The transitions between bands are smeared by 0.1 eV, and their lifetimes, which would smooth peaks and dips, are left out.", "A reflectance is a flat surface's at normal incidence, and the colour is that of its mirror reflection in daylight. They and ε are means over polarisations. The film is free-standing and has that mean ε, and the sunlight is AM1.5G. The sphere is far smaller than the wavelength, and a value for a range is a mean over photon energy.", "The lowest plasmon is taken as the first energy at which ε₁ rises through zero with an ε₂ under 2, or under 5 if that zero is sharp. The strongest peak of energy loss can lie far higher. Over 8 eV ε₁ often grazes zero, so the plasmon can be many eV wide, and another zero could have counted. Its energy hasn't been tested against measurement."], "values": {"unscreened_plasma_energy_of_free_electrons_eV": 3.17, "lowest_plasmon_eV": 20.29, "interband_onset_eV": null, "reflectance_percent": {"450 nm": 59, "550 nm": 62, "633 nm": 64, "650 nm": 65}, "permittivity_at_633_nm": {"ε1": -7.0, "ε2": 30}, "interband_ε2": {"0.5 eV": 100, "0.75 eV": 86, "1 eV": 79, "1.25 eV": 61, "1.5 eV": 45, "2 eV": 29, "3 eV": 18, "5 eV": 10}, "plasmonic_quality_−ε1/ε2_at_633_nm": 0.24, "colour_CIELAB": {"L*": 83, "a*": 0, "b*": 3, "C*": 3}, "sunlight_absorbed_by_an_opaque_piece_percent": 33, "daylight_through_a_10_nm_film_percent": 15, "absorption_of_a_small_sphere_in_water_um2_per_um3": {"400 to 700 nm": 12, "700 to 1350 nm": 2.8}, "mean_interband_ε2_from_800_to_2500_nm": 73}, "structure": {"cell": {"a": 5.252}, "sites": [["Nb", "6f", 0.2402, 0, 0.5], ["Mo", "1a", 0, 0, 0], ["Sn", "1b", 0.5, 0.5, 0.5]], "relaxed_in": "r²SCAN", "starting_structure": "a calculated one from the Alexandria database"}, "ground_state": {"method": "r²SCAN", "program": "dft", "energy_above_hull_meV_per_atom": 23, "magnetic_order": "none"}, "notes_on_the_results": {"notes": ["The mean ε₁ first rises through zero at 0.58 eV, but with an ε₂ of 92 that is too damped to count as a plasmon. The lowest zero that is sharp, or has little loss, is the plasmon at 20.29 eV.", "The mean ε₂ of the transitions between bands is already over 1 at 0.3 eV, the lowest energy that is looked at, so no onset is given. A clear window, in which it stays under 1 just above the plasmon, is looked for only where the plasmon lies under 5 eV.", "The absorption of a small sphere of it in water has no strong, clear peak between 0.5 and 5 eV, but rises to 53 μm² per μm³ by 5 eV. The sphere's plasmon needs ε₁ near −3.5 and a small ε₂."]}, "run_times": {"this_property": ["r²SCAN single point with independent-particle optics (8 atoms, 432 k-points, 133 bands, k·p interpolation between the k-points): 50 s on 4 vCPUs (AMD EPYC)."]}}